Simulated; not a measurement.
{"material": "amorphous Al₁O₀.₆N₀.₆ on Si₃Ge", "family": "amorphous insulators on silicon, germanium and other cubic channels", "design": {"channel": "Si3Ge", "host": "Al", "guest": "Al", "share": 0.5, "nitrogen": 0.5}, "what": "one periodic stack of amorphous Al₁O₀.₆N₀.₆ and Si₃Ge(001), with two interfaces", "formula": "Al71Ge24N49O49Si64", "method": "A stack is periodic, with two abrupt interfaces on Si₃Ge(001), and has no native oxide, interlayer, hydrogen or fixed charge. The insulator has just enough extra anions to take the electrons of the faces' cut bonds. The channel is an unstrained, ordered cell of eight atoms, and not a random alloy. The insulator was melted and quenched between the faces by the learned potential PET-MAD, with every mass set to 25 u, under restraints that keep the channel whole, its back bonds free of anions, the anions apart and the film unpolarised. Then r²SCAN relaxed it for up to about eight steps at one k-point, with the channel's inner planes held, and lined up the two sides by the potentials at their atoms. The insulator's edges are medians over 6 cells of the glass alone, which PET-MAD quenched and r²SCAN relaxed. They are from PBE0 with 1/ε∞ of exact exchange, in one snapshot of PET-MAD's zero-point and 300 K vibrations. The channel's edges are HSE06's at r²SCAN's lattice, with the valence edge raised as spin–orbit coupling raises r²SCAN's. The code is our DFT code, but for the channel's lattice and spin–orbit shift and the glass's ε∞, which are VASP's.", "check_against_measurements": {"summary": "This method failed its check, against internal photoemission from one group on 12 channels and photoemission from seven groups on silicon. Between channels, a change in the insulator's conduction edge over the channel's valence edge was 0.68 eV off (root mean square), where 0.5 was allowed and predicting no change gives 0.70. A change of insulator was 0.69 eV off for electrons, against 0.64, and 0.87 for holes, against 0.92. Without silica, both were about twice as far off as predicting no change. Against internal photoemission, the conduction edges of insulators other than silica lay 0.5 eV too low on silicon, on average, and 0.5 eV too high on germanium. Barriers for holes were 0.7 eV too high on average, and Al₂O₃'s and HfO₂'s on silicon 0.9 to 2.3 eV too high. Nine of the alloy channels weren't compared, SiGe among them. The channel's gap, which the barrier for electrons subtracts, is unchecked, as are the density, the permittivity and the bonds.", "properties": {}}, "caveats": ["The potential feels no long-range field, and it sets where the ions near the interface end up, and so the interface's dipole. Melting eight pairs again in r²SCAN moved their mean barriers by up to 0.7 eV, and the standard errors leave that out.", "A stack has a gap if r²SCAN gives it over 0.3 eV at its one k-point. The others are averaged in, and the mean is unsound if they are the majority.", "By our own rule, a cell is partly crystallised if its cations' strongest Bragg peak is over half a perfect crystal's. Glassy ones have 0.15 to 0.4 of it, and some lie between.", "The hybrid's gaps of these glasses can miss those of real films by about 2 eV either way. Silica's is 9.9 eV against a measured 8.9 (Afanas'ev and Stesmans, 2000)."], "against_photoemission": "This very pair wasn't compared. In the check's Al₂O₃ on Si, the insulator's conduction edge over the channel's valence edge is 1.37 eV below the median of 4 series of measurements (whose values span 0.6 eV), and the barrier for holes is 1.87 eV above the median of 6 series of measurements (whose values span 1.0 eV). In the check's AlN on Si, the insulator's conduction edge over the channel's valence edge is 1.70 eV below one group's measured value, and the barrier for holes is 0.53 eV below what follows from that group's gap of the insulator. Nitrogen moves the valence edge, and this design may miss by another amount.", "this_stack": {"electron_barrier_ev": null, "hole_barrier_ev": null, "r2scan_gap_at_one_k_point_ev": 0.117}, "mean_of_all_stacks": {"electron_barrier_ev": null, "hole_barrier_ev": null, "percent_with_a_gap": 60.0}, "partly_crystallised": false, "strongest_bragg_peak_of_the_cations": 0.26, "mean_atom_of_the_channel_faces": {"bonds_to_insulator_anions": 1.812, "bonds_to_insulator_cations": 0.375, "bonds_along_the_face": 0.0, "share_with_under_four_bonds": 0.188}, "largest_force_left_ev_angstrom": 0.041, "quench_ps": 13.8, "structure_from_learned_potential": {"lattice_angstrom": [[10.99, 0.0, 0.0], [0.0, 10.99, 0.0], [0.0, 0.0, 31.759]], "sites_fractional": [["Si", 0.9493, 0.9904, 0.4285], ["Si", 0.2429, 0.2463, 0.4288], ["Si", 0.9624, 0.4663, 0.446], ["Si", 0.2545, 0.744, 0.428], ["Si", 0.5591, 0.0364, 0.4354], ["Si", 0.7591, 0.2486, 0.432], ["Si", 0.4595, 0.4576, 0.4379], ["Si", 0.7665, 0.7741, 0.4311], ["Ge", 0.1052, 0.3748, 0.3928], ["Si", 0.3851, 0.1184, 0.3933], ["Ge", 0.1193, 0.8807, 0.3942], ["Si", 0.3817, 0.6164, 0.3915], ["Ge", 0.6211, 0.3755, 0.3932], ["Si", 0.8684, 0.1326, 0.3825], ["Ge", 0.6269, 0.8799, 0.3877], ["Si", 0.8704, 0.6127, 0.396], ["Si", 0.0003, 0.2513, 0.344], ["Ge", 0.2548, 0.0005, 0.3478], ["Si", 0.9965, 0.7418, 0.3497], ["Ge", 0.2442, 0.4974, 0.3479], ["Si", 0.4993, 0.2485, 0.3478], ["Ge", 0.7483, 1.0, 0.3422], ["Si", 0.4993, 0.7487, 0.347], ["Ge", 0.7466, 0.5015, 0.3476], ["Si", 0.1236, 0.1264, 0.3028], ["Si", 0.3764, 0.3736, 0.3028], ["Si", 0.1236, 0.6264, 0.3028], ["Si", 0.3764, 0.8736, 0.3028], ["Si", 0.6236, 0.1264, 0.3028], ["Si", 0.8764, 0.3736, 0.3028], ["Si", 0.6236, 0.6264, 0.3028], ["Si", 0.8764, 0.8736, 0.3028], ["Si", 0.9986, 0.0014, 0.2605], ["Si", 0.2514, 0.2486, 0.2605], ["Si", 0.9986, 0.5014, 0.2605], ["Si", 0.2514, 0.7486, 0.2605], ["Si", 0.4986, 0.0014, 0.2605], ["Si", 0.7514, 0.2486, 0.2605], ["Si", 0.4986, 0.5014, 0.2605], ["Si", 0.7514, 0.7486, 0.2605], ["Ge", 0.1236, 0.3736, 0.2172], ["Si", 0.3764, 0.1264, 0.2172], ["Ge", 0.1236, 0.8736, 0.2172], ["Si", 0.3764, 0.6264, 0.2172], ["Ge", 0.6236, 0.3736, 0.2172], ["Si", 0.8764, 0.1264, 0.2172], ["Ge", 0.6236, 0.8736, 0.2172], ["Si", 0.8764, 0.6264, 0.2172], ["Si", 0.9986, 0.2486, 0.173], ["Ge", 0.2514, 0.0014, 0.173], ["Si", 0.9986, 0.7486, 0.173], ["Ge", 0.2514, 0.5014, 0.173], ["Si", 0.4986, 0.2486, 0.173], ["Ge", 0.7514, 0.0014, 0.173], ["Si", 0.4986, 0.7486, 0.173], ["Ge", 0.7514, 0.5014, 0.173], ["Si", 0.1236, 0.1264, 0.1298], ["Si", 0.3764, 0.3736, 0.1298], ["Si", 0.1236, 0.6264, 0.1298], ["Si", 0.3764, 0.8736, 0.1298], ["Si", 0.6236, 0.1264, 0.1298], ["Si", 0.8764, 0.3736, 0.1298], ["Si", 0.6236, 0.6264, 0.1298], ["Si", 0.8764, 0.8736, 0.1298], ["Si", 0.0018, 0.0032, 0.0866], ["Si", 0.2567, 0.2491, 0.0847], ["Si", 0.9911, 0.5096, 0.0861], ["Si", 0.2499, 0.75, 0.0861], ["Si", 0.4945, 0.0045, 0.0871], ["Si", 0.7567, 0.2504, 0.0871], ["Si", 0.5005, 0.4973, 0.0866], ["Si", 0.7545, 0.747, 0.0879], ["Ge", 0.1232, 0.3871, 0.046], ["Si", 0.3939, 0.1342, 0.0381], ["Ge", 0.1209, 0.8718, 0.0422], ["Si", 0.3763, 0.6256, 0.0437], ["Ge", 0.6339, 0.3758, 0.0434], ["Si", 0.8917, 0.1408, 0.0428], ["Ge", 0.6328, 0.8839, 0.0477], ["Si", 0.8769, 0.6376, 0.0398], ["Si", 0.0404, 0.2514, 0.9966], ["Ge", 0.2352, 0.0171, 0.9997], ["Si", 0.9783, 0.7831, 0.9926], ["Ge", 0.2653, 0.4866, 0.997], ["Si", 0.5655, 0.2198, 0.9957], ["Ge", 0.7689, 0.0043, 0.0032], ["Si", 0.541, 0.7207, 0.0126], ["Ge", 0.7361, 0.5213, 0.9942], ["N", 0.0171, 0.5478, 0.488], ["Al", 0.8127, 0.0194, 0.6413], ["Al", 0.1965, 0.3731, 0.5797], ["N", 0.8708, 0.8733, 0.4511], ["N", 0.3428, 0.7108, 0.7824], ["Al", 0.8313, 0.5968, 0.8746], ["Al", 0.3457, 0.3578, 0.745], ["Al", 0.8307, 0.8762, 0.8345], ["N", 0.5449, 0.2985, 0.9494], ["O", 0.5247, 0.6277, 0.8891], ["O", 0.2615, 0.9555, 0.9462], ["Al", 0.9032, 0.1151, 0.8834], ["O", 0.2812, 0.4404, 0.7906], ["Al", 0.6369, 0.6159, 0.5071], ["Al", 0.724, 0.6926, 0.7817], ["N", 0.8455, 0.7006, 0.8254], ["Al", 0.1685, 0.3992, 0.6697], ["N", 0.604, 0.5732, 0.7933], ["Al", 0.6554, 0.1972, 0.9234], ["O", 0.5226, 0.0466, 0.5606], ["N", 0.7078, 0.4727, 0.7026], ["Al", 0.4011, 0.526, 0.5318], ["Al", 0.3187, 0.1128, 0.7927], ["N", 0.6909, 0.2619, 0.5383], ["Al", 0.3123, 0.864, 0.7644], ["O", 0.9477, 0.9277, 0.7984], ["O", 0.0859, 0.6672, 0.7924], ["Al", 0.1701, 0.0745, 0.5352], ["Al", 0.6398, 0.444, 0.758], ["N", 0.3547, 0.1857, 0.7426], ["Al", 0.8992, 0.5985, 0.5273], ["Al", 0.0121, 0.2139, 0.5972], ["Al", 0.0468, 0.937, 0.6657], ["Al", 0.3574, 0.5808, 0.676], ["N", 0.8312, 0.9604, 0.8859], ["Al", 0.1537, 0.7258, 0.9027], ["N", 0.2469, 0.4572, 0.531], ["N", 0.305, 0.9707, 0.5369], ["N", 0.1698, 0.7209, 0.5577], ["Al", 0.5668, 0.1298, 0.6531], ["N", 0.1696, 0.2037, 0.4827], ["Al", 0.232, 0.7573, 0.6139], ["Al", 0.6458, 0.9634, 0.886], ["O", 0.666, 0.8996, 0.8323], ["N", 0.6653, 0.1902, 0.6973], ["O", 0.9157, 0.634, 0.6348], ["O", 0.1676, 0.3404, 0.8624], ["O", 0.1687, 0.9115, 0.7806], ["Al", 0.8702, 0.2842, 0.7833], ["N", 0.6162, 0.6384, 0.9771], ["O", 0.847, 0.6458, 0.7438], ["Al", 0.9251, 0.4694, 0.6234], ["N", 0.1022, 0.8465, 0.8688], ["Al", 0.4928, 0.675, 0.7646], ["Al", 0.5809, 0.2145, 0.7479], ["Al", 0.0181, 0.162, 0.692], ["O", 0.6733, 0.7427, 0.4729], ["Al", 0.8885, 0.8358, 0.9225], ["Al", 0.8224, 0.3624, 0.5329], ["O", 0.5587, 0.9595, 0.6756], ["O", 0.8311, 0.8696, 0.6166], ["Al", 0.0759, 0.8251, 0.814], ["N", 0.6695, 0.1144, 0.9762], ["Al", 0.1261, 0.469, 0.8955], ["O", 0.5608, 0.3017, 0.6378], ["Al", 0.7008, 0.3308, 0.6675], ["N", 0.7509, 0.9625, 0.5344], ["O", 0.0603, 0.3767, 0.6104], ["Al", 0.9406, 0.6038, 0.7887], ["O", 0.1505, 0.1351, 0.7982], ["O", 0.9565, 0.0683, 0.4739], ["Al", 0.4964, 0.7075, 0.5927], ["Al", 0.0846, 0.2127, 0.8418], ["O", 0.9979, 0.7889, 0.6837], ["O", 0.3352, 0.9913, 0.8763], ["O", 0.9621, 0.4889, 0.8849], ["Al", 0.9951, 0.2185, 0.4898], ["O", 0.4306, 0.4462, 0.8632], ["N", 0.0266, 0.7394, 0.9433], ["O", 0.402, 0.6812, 0.5445], ["O", 0.4915, 0.4289, 0.5628], ["N", 0.3916, 0.8329, 0.6151], ["N", 0.7296, 0.4671, 0.8673], ["N", 0.5138, 0.4979, 0.4883], ["O", 0.294, 0.4519, 0.7036], ["Al", 0.5749, 0.9419, 0.7889], ["Al", 0.0579, 0.6414, 0.6698], ["O", 0.3663, 0.2118, 0.8334], ["Al", 0.1556, 0.2032, 0.93], ["Al", 0.3907, 0.8818, 0.9176], ["Al", 0.552, 0.3311, 0.5232], ["O", 0.3152, 0.7386, 0.9176], ["Al", 0.2355, 0.6047, 0.8066], ["N", 0.1681, 0.2309, 0.6762], ["Al", 0.4081, 0.9272, 0.6654], ["Al", 0.7724, 0.8197, 0.5682], ["N", 0.3381, 0.3628, 0.4475], ["O", 0.4209, 0.228, 0.5146], ["N", 0.5537, 0.8657, 0.9208], ["Al", 0.2921, 0.7986, 0.5279], ["Al", 0.8498, 0.3583, 0.876], ["O", 0.8944, 0.4819, 0.5667], ["Al", 0.3948, 0.9873, 0.5887], ["O", 0.0528, 0.3216, 0.9484], ["N", 0.9207, 0.2436, 0.8374], ["Al", 0.4644, 0.4136, 0.6172], ["N", 0.3847, 0.0839, 0.6389], ["N", 0.2774, 0.4805, 0.9369], ["N", 0.1341, 0.136, 0.9824], ["N", 0.2095, 0.5903, 0.8654], ["N", 0.8017, 0.9497, 0.6946], ["Al", 0.6085, 0.5942, 0.6778], ["N", 0.4938, 0.5762, 0.6333], ["O", 0.8121, 0.2305, 0.9099], ["N", 0.8805, 0.329, 0.4646], ["N", 0.6123, 0.8046, 0.7559], ["O", 0.3519, 0.3475, 0.0002], ["Al", 0.2547, 0.1001, 0.7059], ["N", 0.1784, 0.1932, 0.5769], ["O", 0.7094, 0.3063, 0.7754], ["O", 0.6936, 0.73, 0.6722], ["N", 0.9212, 0.1651, 0.7435], ["O", 0.3258, 0.9273, 0.7114], ["O", 0.9482, 0.2435, 0.5436], ["O", 0.7782, 0.7137, 0.9093], ["Al", 0.1757, 0.9765, 0.8918], ["Al", 0.27, 0.2063, 0.6288], ["Al", 0.3875, 0.3411, 0.9459], ["O", 0.0433, 0.968, 0.5377], ["O", 0.1139, 0.8749, 0.6176], ["N", 0.2181, 0.6476, 0.6552], ["O", 0.4132, 0.9746, 0.7907], ["Al", 0.0468, 0.0312, 0.7658], ["Al", 0.8995, 0.9296, 0.5074], ["Al", 0.8767, 0.4978, 0.7178], ["Al", 0.6603, 0.8651, 0.7036], ["N", 0.0785, 0.1129, 0.8893], ["N", 0.9617, 0.0967, 0.6387], ["Al", 0.1545, 0.597, 0.5144], ["Al", 0.3149, 0.3652, 0.8389], ["N", 0.3036, 0.3736, 0.623], ["N", 0.908, 0.763, 0.5404], ["N", 0.6259, 0.739, 0.5538], ["Al", 0.6177, 0.7142, 0.9243], ["Al", 0.361, 0.5878, 0.8968], ["Al", 0.2865, 0.3163, 0.5004], ["O", 0.8288, 0.3488, 0.6363], ["N", 0.0179, 0.4832, 0.6855], ["Al", 0.5796, 0.5164, 0.8518], ["N", 0.8679, 0.8899, 0.9772], ["Al", 0.0431, 0.8278, 0.5676], ["Al", 0.4165, 0.1336, 0.8809], ["O", 0.3164, 0.2185, 0.9174], ["O", 0.9164, 0.4445, 0.772], ["O", 0.6454, 0.0699, 0.766], ["O", 0.4794, 0.6236, 0.7115], ["Al", 0.8493, 0.7683, 0.661], ["Al", 0.436, 0.0625, 0.5134], ["Al", 0.7747, 0.0879, 0.727], ["N", 0.1022, 0.0238, 0.7101], ["N", 0.6573, 0.1461, 0.4495], ["Al", 0.625, 0.8719, 0.5088], ["O", 0.245, 0.7151, 0.4798], ["O", 0.505, 0.3625, 0.7493], ["N", 0.5776, 0.1129, 0.8824], ["Al", 0.6798, 0.1048, 0.5588], ["N", 0.5092, 0.9556, 0.4784], ["O", 0.7643, 0.5243, 0.5076], ["O", 0.6899, 0.0914, 0.6154]]}, "structure_after_r2scan": {"lattice_angstrom": [[10.99, 0.0, 0.0], [0.0, 10.99, 0.0], [0.0, 0.0, 31.759]], "sites_fractional": [["Si", 0.9458, 0.9865, 0.4286], ["Si", 0.2393, 0.2453, 0.4288], ["Si", 0.9554, 0.4637, 0.4463], ["Si", 0.2436, 0.7381, 0.428], ["Si", 0.5531, 0.0336, 0.4349], ["Si", 0.754, 0.2445, 0.4319], ["Si", 0.4532, 0.4571, 0.4384], ["Si", 0.7619, 0.7708, 0.431], ["Ge", 0.1008, 0.3736, 0.3933], ["Si", 0.3817, 0.1182, 0.3937], ["Ge", 0.1159, 0.8818, 0.3945], ["Si", 0.3776, 0.6155, 0.3918], ["Ge", 0.6165, 0.3751, 0.3944], ["Si", 0.8669, 0.1307, 0.383], ["Ge", 0.6242, 0.8779, 0.3876], ["Si", 0.8642, 0.6088, 0.3969], ["Si", 0.998, 0.2492, 0.3438], ["Ge", 0.2539, 0.9998, 0.3475], ["Si", 0.9938, 0.7388, 0.3502], ["Ge", 0.2419, 0.4946, 0.3475], ["Si", 0.4974, 0.2474, 0.3477], ["Ge", 0.7475, 0.9985, 0.3421], ["Si", 0.4973, 0.7473, 0.3466], ["Ge", 0.7435, 0.4989, 0.3472], ["Si", 0.1236, 0.1264, 0.3028], ["Si", 0.3764, 0.3736, 0.3028], ["Si", 0.1236, 0.6264, 0.3028], ["Si", 0.3764, 0.8736, 0.3028], ["Si", 0.6236, 0.1264, 0.3028], ["Si", 0.8764, 0.3736, 0.3028], ["Si", 0.6236, 0.6264, 0.3028], ["Si", 0.8764, 0.8736, 0.3028], ["Si", 0.9986, 0.0014, 0.2605], ["Si", 0.2514, 0.2486, 0.2605], ["Si", 0.9986, 0.5014, 0.2605], ["Si", 0.2514, 0.7486, 0.2605], ["Si", 0.4986, 0.0014, 0.2605], ["Si", 0.7514, 0.2486, 0.2605], ["Si", 0.4986, 0.5014, 0.2605], ["Si", 0.7514, 0.7486, 0.2605], ["Ge", 0.1236, 0.3736, 0.2172], ["Si", 0.3764, 0.1264, 0.2172], ["Ge", 0.1236, 0.8736, 0.2172], ["Si", 0.3764, 0.6264, 0.2172], ["Ge", 0.6236, 0.3736, 0.2172], ["Si", 0.8764, 0.1264, 0.2172], ["Ge", 0.6236, 0.8736, 0.2172], ["Si", 0.8764, 0.6264, 0.2172], ["Si", 0.9986, 0.2486, 0.173], ["Ge", 0.2514, 0.0014, 0.173], ["Si", 0.9986, 0.7486, 0.173], ["Ge", 0.2514, 0.5014, 0.173], ["Si", 0.4986, 0.2486, 0.173], ["Ge", 0.7514, 0.0014, 0.173], ["Si", 0.4986, 0.7486, 0.173], ["Ge", 0.7514, 0.5014, 0.173], ["Si", 0.1236, 0.1264, 0.1298], ["Si", 0.3764, 0.3736, 0.1298], ["Si", 0.1236, 0.6264, 0.1298], ["Si", 0.3764, 0.8736, 0.1298], ["Si", 0.6236, 0.1264, 0.1298], ["Si", 0.8764, 0.3736, 0.1298], ["Si", 0.6236, 0.6264, 0.1298], ["Si", 0.8764, 0.8736, 0.1298], ["Si", 0.002, 0.0037, 0.0866], ["Si", 0.2563, 0.2482, 0.0844], ["Si", 0.9945, 0.5058, 0.087], ["Si", 0.249, 0.7501, 0.0865], ["Si", 0.4948, 0.0034, 0.0876], ["Si", 0.76, 0.2478, 0.0875], ["Si", 0.5, 0.5008, 0.0864], ["Si", 0.752, 0.7466, 0.088], ["Ge", 0.1245, 0.387, 0.0448], ["Si", 0.3927, 0.1292, 0.0382], ["Ge", 0.1212, 0.8721, 0.0423], ["Si", 0.3758, 0.6309, 0.0426], ["Ge", 0.6246, 0.3625, 0.0447], ["Si", 0.8944, 0.1408, 0.0417], ["Ge", 0.6332, 0.8864, 0.0479], ["Si", 0.8858, 0.6398, 0.0415], ["Si", 0.0447, 0.2514, 0.9951], ["Ge", 0.2348, 0.0156, 0.9997], ["Si", 0.9815, 0.7825, 0.9929], ["Ge", 0.2724, 0.4821, 0.9983], ["Si", 0.5607, 0.2082, 0.9956], ["Ge", 0.7724, 0.0013, 0.0043], ["Si", 0.5361, 0.7327, 0.0109], ["Ge", 0.7185, 0.5357, 0.0113], ["N", 0.0095, 0.545, 0.4886], ["Al", 0.8026, 0.0107, 0.6419], ["Al", 0.1868, 0.3647, 0.5803], ["N", 0.8655, 0.8706, 0.4512], ["N", 0.3338, 0.6963, 0.784], ["Al", 0.8258, 0.5824, 0.8748], ["Al", 0.3363, 0.3458, 0.7456], ["Al", 0.8236, 0.8621, 0.8351], ["N", 0.5458, 0.2906, 0.9499], ["O", 0.5215, 0.6113, 0.8914], ["O", 0.2586, 0.9433, 0.9477], ["Al", 0.8991, 0.1013, 0.8837], ["O", 0.2706, 0.424, 0.792], ["Al", 0.6299, 0.6121, 0.5069], ["Al", 0.7156, 0.6789, 0.7822], ["N", 0.837, 0.6868, 0.8259], ["Al", 0.1592, 0.3898, 0.6707], ["N", 0.5965, 0.5596, 0.7944], ["Al", 0.6535, 0.1866, 0.9241], ["O", 0.5122, 0.0434, 0.5613], ["N", 0.6971, 0.4618, 0.7039], ["Al", 0.3937, 0.5196, 0.5324], ["Al", 0.3126, 0.0995, 0.7929], ["N", 0.6833, 0.257, 0.5388], ["Al", 0.3044, 0.8494, 0.7648], ["O", 0.9403, 0.914, 0.7991], ["O", 0.0779, 0.653, 0.7937], ["Al", 0.163, 0.0692, 0.5346], ["Al", 0.6318, 0.4297, 0.759], ["N", 0.3503, 0.1729, 0.7429], ["Al", 0.891, 0.5933, 0.5279], ["Al", 0.0044, 0.2027, 0.5967], ["Al", 0.0375, 0.9273, 0.6651], ["Al", 0.3468, 0.5718, 0.6766], ["N", 0.8261, 0.9464, 0.8866], ["Al", 0.1495, 0.7114, 0.9027], ["N", 0.2388, 0.451, 0.5321], ["N", 0.2971, 0.9641, 0.5368], ["N", 0.1614, 0.7143, 0.5576], ["Al", 0.556, 0.1199, 0.6536], ["N", 0.1644, 0.1997, 0.4827], ["Al", 0.2231, 0.7482, 0.6136], ["Al", 0.6416, 0.9502, 0.8876], ["O", 0.6584, 0.8866, 0.8336], ["N", 0.6545, 0.1793, 0.6978], ["O", 0.904, 0.6231, 0.6353], ["O", 0.1638, 0.3217, 0.8653], ["O", 0.1602, 0.8974, 0.7799], ["Al", 0.8621, 0.2712, 0.7836], ["N", 0.6169, 0.6352, 0.9805], ["O", 0.8388, 0.6334, 0.7447], ["Al", 0.9152, 0.4589, 0.6233], ["N", 0.1013, 0.8331, 0.8686], ["Al", 0.4835, 0.6605, 0.7657], ["Al", 0.5671, 0.2005, 0.7482], ["Al", 0.0107, 0.1508, 0.6923], ["O", 0.6675, 0.7391, 0.4726], ["Al", 0.8844, 0.8235, 0.9236], ["Al", 0.8158, 0.3559, 0.532], ["O", 0.5494, 0.9472, 0.6758], ["O", 0.8184, 0.8612, 0.6173], ["Al", 0.0702, 0.812, 0.8141], ["N", 0.6665, 0.1049, 0.9771], ["Al", 0.1189, 0.4503, 0.8994], ["O", 0.5472, 0.2932, 0.6394], ["Al", 0.6882, 0.3212, 0.6682], ["N", 0.7426, 0.9583, 0.5348], ["O", 0.0493, 0.3647, 0.6107], ["Al", 0.9327, 0.5905, 0.789], ["O", 0.1442, 0.1215, 0.7982], ["O", 0.9511, 0.0647, 0.4741], ["Al", 0.4888, 0.7011, 0.5929], ["Al", 0.0787, 0.1981, 0.8418], ["O", 0.9873, 0.7797, 0.6832], ["O", 0.3336, 0.9776, 0.8778], ["O", 0.9562, 0.4753, 0.8857], ["Al", 0.9902, 0.2155, 0.489], ["O", 0.4246, 0.4335, 0.8631], ["N", 0.0255, 0.7325, 0.9441], ["O", 0.393, 0.6742, 0.5455], ["O", 0.4813, 0.4209, 0.5636], ["N", 0.3818, 0.8256, 0.6147], ["N", 0.7241, 0.4527, 0.8683], ["N", 0.5078, 0.4932, 0.4893], ["O", 0.2844, 0.4426, 0.7049], ["Al", 0.5666, 0.9282, 0.79], ["Al", 0.0472, 0.6317, 0.6697], ["O", 0.3613, 0.1969, 0.834], ["Al", 0.1566, 0.1965, 0.9273], ["Al", 0.3866, 0.8679, 0.9189], ["Al", 0.545, 0.3271, 0.5234], ["O", 0.311, 0.7254, 0.9175], ["Al", 0.2268, 0.5889, 0.8083], ["N", 0.1609, 0.2213, 0.6778], ["Al", 0.399, 0.9159, 0.6656], ["Al", 0.7639, 0.8152, 0.5679], ["N", 0.3323, 0.3617, 0.4483], ["O", 0.4141, 0.2231, 0.5147], ["N", 0.5507, 0.8508, 0.9235], ["Al", 0.2852, 0.7923, 0.5283], ["Al", 0.8452, 0.3449, 0.8762], ["O", 0.8871, 0.4741, 0.5666], ["Al", 0.3847, 0.9812, 0.5889], ["O", 0.059, 0.3216, 0.9456], ["N", 0.9149, 0.2295, 0.8377], ["Al", 0.4535, 0.4061, 0.6177], ["N", 0.3752, 0.0747, 0.6401], ["N", 0.2788, 0.4683, 0.9386], ["N", 0.1361, 0.1358, 0.981], ["N", 0.2017, 0.5725, 0.8673], ["N", 0.7919, 0.9397, 0.6952], ["Al", 0.5985, 0.5838, 0.6786], ["N", 0.4842, 0.569, 0.6338], ["O", 0.8115, 0.2177, 0.9111], ["N", 0.8748, 0.3264, 0.4653], ["N", 0.6037, 0.791, 0.757], ["O", 0.3589, 0.3436, 0.0023], ["Al", 0.2476, 0.0887, 0.7061], ["N", 0.1713, 0.1843, 0.5778], ["O", 0.7007, 0.2914, 0.776], ["O", 0.685, 0.719, 0.6735], ["N", 0.9134, 0.1522, 0.7439], ["O", 0.3184, 0.9137, 0.712], ["O", 0.9425, 0.236, 0.5432], ["O", 0.7763, 0.6983, 0.9109], ["Al", 0.1728, 0.9626, 0.8925], ["Al", 0.2608, 0.1989, 0.63], ["Al", 0.3878, 0.331, 0.9474], ["O", 0.0355, 0.963, 0.5379], ["O", 0.1058, 0.8667, 0.6175], ["N", 0.2079, 0.6384, 0.6551], ["O", 0.4047, 0.9602, 0.7916], ["Al", 0.0393, 0.0169, 0.7654], ["Al", 0.8914, 0.9269, 0.5073], ["Al", 0.867, 0.4869, 0.7177], ["Al", 0.6508, 0.8543, 0.7046], ["N", 0.0743, 0.0986, 0.8896], ["N", 0.9532, 0.087, 0.639], ["Al", 0.1472, 0.5905, 0.515], ["Al", 0.3087, 0.35, 0.8401], ["N", 0.2925, 0.3664, 0.6242], ["N", 0.8997, 0.7585, 0.5405], ["N", 0.6177, 0.7346, 0.5535], ["Al", 0.6161, 0.6988, 0.9253], ["Al", 0.3559, 0.5732, 0.8975], ["Al", 0.2805, 0.3118, 0.5008], ["O", 0.8149, 0.3431, 0.637], ["N", 0.0091, 0.4736, 0.6857], ["Al", 0.5742, 0.5012, 0.8527], ["N", 0.8678, 0.8841, 0.9778], ["Al", 0.0358, 0.8221, 0.5669], ["Al", 0.4149, 0.1202, 0.8814], ["O", 0.3189, 0.2076, 0.9182], ["O", 0.9078, 0.4317, 0.7721], ["O", 0.6346, 0.0562, 0.7661], ["O", 0.4697, 0.6122, 0.7124], ["Al", 0.8389, 0.7587, 0.6608], ["Al", 0.428, 0.0577, 0.5135], ["Al", 0.7647, 0.0776, 0.7274], ["N", 0.0948, 0.0121, 0.7098], ["N", 0.6537, 0.1402, 0.4489], ["Al", 0.6178, 0.8681, 0.508], ["O", 0.2393, 0.7092, 0.4797], ["O", 0.4956, 0.3507, 0.7506], ["N", 0.5762, 0.1002, 0.8835], ["Al", 0.6707, 0.1, 0.5594], ["N", 0.5027, 0.9531, 0.4783], ["O", 0.7567, 0.5201, 0.508], ["O", 0.68, 0.0831, 0.6161]]}, "definitions": "The barrier for holes is the channel's valence edge less the insulator's, and that for electrons is the insulator's conduction edge less the channel's. By our own rule, the glass's valence edge passes over one filled level for every 20 anions, which in oxides usually puts it 0.2 to 0.7 eV under the highest, and with nitrogen can put it further. Its conduction edge passes over up to as many empty levels that are spread over fewer than ten atoms.", "notes_on_the_results": {"why_null": "On silicon, melts by this potential put the conduction edges of Al₂O₃, AlN and ZrO₂ 0.9 to 1.7 eV below those from internal photoemission. Si₃Ge wasn't compared, but its faces are mostly silicon, so its barriers are left null too where the cations are mostly Al or mostly Zr."}, "run_times": ["r²SCAN and HSE06 on the channel's crystal in our DFT code (8 atoms): 120 s on 16 vCPUs (Intel Xeon).", "melt, quench and vibrations of the glass with PET-MAD, 6 runs (132 atoms): 2,852 to 2,933 s each on 4 vCPUs (AMD EPYC).", "r²SCAN relaxation of the glass in our DFT code, 6 runs (132 atoms): 133 to 817 s each on 16 vCPUs (AMD EPYC, Intel Xeon).", "levels of the glass in our DFT code, once with HSE06 and twice with dielectric-dependent PBE0, 6 runs (132 atoms): 118 to 254 s each on 16 vCPUs (AMD EPYC, Intel Xeon).", "melt and quench of the insulator on the channel with PET-MAD, 10 runs (257 atoms): 1,150 to 2,511 s each on 16 vCPUs (AMD EPYC).", "r²SCAN relaxation of the stack in our DFT code, 10 runs (257 atoms): 114 to 395 s each on 16 vCPUs (AMD EPYC, Intel Xeon)."]}